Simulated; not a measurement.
{"formula": "K2PbCl8", "space_group": "C2/m", "property": "electric field gradients and quadrupole couplings", "method": {"name": "r²SCAN+rVV10", "program": "dft", "known_error": "In our tests on 74 crystals, 83 quadrupole couplings of various elements lay typically 10% from the measured ones, and within 25% four times in five, though small ones can be far off."}, "notes": ["The gradients are for atoms at rest. Vzz is the tensor's principal value of largest size. A coupling is the size of eQVzz/h, for the isotope's tabulated quadrupole moment Q (Stone, IAEA, INDC(NDS)-0833, 2021). A site's number counts its element's sites in the structure's order.", "Spin–orbit coupling is left out, which can move the gradients at and beside Pb. In our tests it moved some heavy elements' by next to nothing, and Bi's in Bi₂Se₃ by over half.", "We haven't compared a gradient at Pb with measurement, so the known error doesn't cover it.", "The remaining notes are on the crystal's structure and ground state.", "The gap of a halide in r²SCAN+rVV10 is typically 25 to 35% too narrow, by our tests."], "caution": "Some of these results are doubtful; see the notes after them.", "values": {"sites": {"K": {"Vzz_1e21_V_per_m2": 0.94, "asymmetry": 0.73, "isotope": "39K", "quadrupole_coupling_size_MHz": 1.37, "highest_NQR_line_MHz": 0.743}, "Pb": {"Vzz_1e21_V_per_m2": 3.46, "asymmetry": 0.95}, "Cl1": {"Vzz_1e21_V_per_m2": 19.0, "asymmetry": 0.35, "Vzz_axis": "along a (towards a neighbouring Pb)", "isotope": "35Cl", "quadrupole_coupling_size_MHz": 37.5, "highest_NQR_line_MHz": 19.1}, "Cl2": {"Vzz_1e21_V_per_m2": 52.3, "asymmetry": 0.06, "Vzz_axis": "towards a neighbouring Cl", "isotope": "35Cl", "quadrupole_coupling_size_MHz": 103, "highest_NQR_line_MHz": 51.7}, "Cl3": {"Vzz_1e21_V_per_m2": 18.5, "asymmetry": 0.09, "Vzz_axis": "towards a neighbouring Pb", "isotope": "35Cl", "quadrupole_coupling_size_MHz": 36.6, "highest_NQR_line_MHz": 18.3}}}, "structure": {"cell": {"a": 11.906, "b": 8.631, "c": 7.688, "beta": 116.49}, "sites": [["K", "4i", 0.2503, 0, 0.6289], ["Pb", "2a", 0, 0, 0], ["Cl", "4i", 0.2111, 0, 0.9959], ["Cl", "4i", 0.4165, 0, 0.3762], ["Cl", "8j", 0.0783, 0.2044, 0.2679]], "relaxed_in": "r²SCAN+rVV10", "starting_structure": "a calculated one from the Alexandria database"}, "ground_state": {"method": "r²SCAN+rVV10", "program": "dft", "energy_above_hull_meV_per_atom": 64, "magnetic_order": "none"}, "notes_on_the_results": {"notes": ["By Löwdin's projections, Cl1's p orbital along the axis of Vzz holds 1.59 electrons, and the two across it 1.93 each on average; Cl2's p orbital along the axis of Vzz holds 1.10 electrons, and the two across it 1.98 each on average; Cl3's p orbital along the axis of Vzz holds 1.62 electrons, and the two across it 1.95 each on average. These counts move charge from anions to cations, so they compare only between sites with like neighbours, and to about 0.03 electron. In our tests such counts followed large changes of a gradient, but not always those of about 10%.", "Where the asymmetry is near 1, Vzz's sign and axis say little."]}, "run_times": {"this_property": ["r²SCAN+rVV10 single point with electric field gradients (11 atoms, 5×5×5 k-mesh): 42 s on 16 vCPUs (Intel Xeon).", "r²SCAN+rVV10 single point (11 atoms, 5×5×5 k-mesh): 8 s on 16 vCPUs (AMD EPYC).", "Together these used 13 vCPU-minutes."]}}